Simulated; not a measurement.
{"formula": "CsKCdH4", "space_group": "Cmcm", "property": "band gap", "method": {"name": "HSE06, without phonons or spin–orbit coupling, but for the values that name the coupling", "program": "dft", "known_error": "In our tests on 150 semiconductors to which it gave 1 to 4 eV, HSE06 missed the measured gap by 0.3 eV on average, and was up to about 1 eV too narrow in ionic ones."}, "notes": ["Coordinates of k are in the reciprocal axes of the conventional cell."], "structure": {"cell": {"a": 6.407, "b": 11.141, "c": 8.608}, "sites": [["Cs", "4c", 0, 0.3191, 0.25], ["K", "4a", 0, 0, 0], ["Cd", "4c", 0, 0.664, 0.25], ["H", "8f", 0, 0.2352, 0.5832], ["H", "8g", 0.2346, 0.5669, 0.25]], "relaxed_in": "r²SCAN", "starting_structure": "a calculated one from the Alexandria database"}, "values": {"band_gap_eV": 3.75, "gap_type": "indirect", "valence_top_at": "Γ", "conduction_bottom_at": "zone-boundary point k = (0, 1, 0)", "least_direct_gap_eV": 3.89, "least_direct_gap_at": "zone-boundary point k = (0, 1, 0)", "band_gap_with_spin_orbit_eV": 3.74}, "ground_state": {"method": "r²SCAN", "program": "dft", "energy_above_hull_meV_per_atom": 23, "band_gap_eV": 3.16, "magnetic_order": "none"}, "notes_on_the_results": {"notes": ["The gap with spin–orbit coupling is HSE06's, less the 0.01 eV that the coupling takes from the gap in r²SCAN on this structure."]}, "run_times": {"this_property": ["HSE06 single point with band energies (14 atoms, 3×3×3 k-mesh, bands at 2 k-points): 16 s on 16 vCPUs (Intel Xeon).", "r²SCAN+SOC single point with band energies (14 atoms, 36 k-points, with a search for the band edges over many further k-points): 12 s on 16 vCPUs (Intel Xeon).", "Together these used 7.5 vCPU-minutes.", "Of these, the runs added for a study of the band edges with spin–orbit coupling (methods run: r²SCAN+SOC) used 3.2 vCPU-minutes.", "A calculation may also rest on runs that weren't added for it."]}}